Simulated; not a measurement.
{"formula": "TiNbS4", "space_group": "P2/m", "property": "Bader charges", "method": {"name": "r²SCAN+rVV10, with Bader's analysis of the density", "program": "our DFT code", "known_error": "In our tests on over 100 crystals, our DFT code's and VASP's mean charges of an element differed by 0.01 e in the median, and by about 0.3 e at most, in perchlorates, where our DFT code's match a calculation with all the electrons."}, "notes": ["A Bader charge is not an oxidation state: in a salt it's usually smaller, and in an alloy it also counts how the atoms share the space.", "Our own script averages the atoms' charges, and gives any maximum of the density on a bond between two like atoms of a non-metal or metalloid to those atoms.", "Electrons between the atoms, as in an electride, count as an atom's unless the density has a maximum there."], "caution": "The crystal's structure or ground state is in some doubt; see the notes after the results.", "values": {"mean_charges_e": {"Ti": 1.8, "Nb": 1.91, "S": -0.93}, "mean_basin_volumes_Å3": {"Ti": 8.8, "Nb": 11.9, "S": 24.6}}, "structure": {"cell": {"a": 5.878, "b": 3.383, "c": 6.293, "beta": 107.57}, "sites": [["Ti", "1a", 0, 0, 0], ["Nb", "1e", 0.5, 0.5, 0], ["S", "2m", 0.248, 0, 0.752], ["S", "2n", 0.2415, 0.5, 0.2426]], "relaxed_in": "r²SCAN+rVV10", "starting_structure": "a calculated one from the Alexandria database"}, "ground_state": {"method": "r²SCAN+rVV10", "program": "our DFT code", "energy_above_hull_meV_per_atom": 33, "magnetic_order": "none"}, "notes_on_the_results": {"notes": ["The remaining notes are on the crystal's structure and ground state.", "Another structure of this formula, one from the Materials Project in space group C2/m, lies 9 meV per atom below the crystal."]}, "run_times": {"this_property": ["Our DFT code, r²SCAN+rVV10 single point with Bader charges (6 atoms, 756 k-points): 8 s on 16 vCPUs (AMD EPYC)."]}}